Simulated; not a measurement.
{"formula": "Cs2PaNpSe4", "space_group": "P2/m", "property": "plasma frequency and Fermi velocity", "method": {"name": "r²SCAN+rVV10", "program": "The DFT code and BoltzTraP2 26.3.1", "known_error": "In our tests on 28 metals, its plasma frequencies missed the measured ones by 13% in the median and were mostly too high, most of all in the magnets Fe and FeSn, at 1.7 and 2.6 times the measured."}, "notes": ["BoltzTraP2 interpolated the bands from 316 irreducible k-points. The sums over the Fermi surface are at 300 K, without spin–orbit coupling. The plasma frequency is Drude's, unscreened. All electrons are taken to have one mean free path λ, which isn't calculated. Correlations that make electrons heavier are left out.", "In reality an actinide's 5f bands are much changed by spin–orbit coupling and by correlation, which are left out, so these figures are only a rough guide wherever those bands reach the Fermi level.", "These are the figures of the magnetic order that is given, and can change much with that order.", "The remaining notes are on the crystal's structure and ground state.", "Few compounds of Pa have been made, so a missing competing phase is likelier than usual.", "A partly filled 5f shell has several states in r²SCAN, and a calculation can end in one that is up to 0.1 eV per atom above the lowest, with another gap and another ranking of the magnetic orders.", "The ground state's moments on protactinium and neptunium are the spins alone, without the orbital moments that spin–orbit coupling brings. The real moments on protactinium and neptunium, and their order, may be quite different, or they may vanish.", "r²SCAN puts the filled 5f levels of protactinium and neptunium too high and the empty ones too low, which can close a gap.", "r²SCAN+rVV10 can give a metal moments that are too large, or that the real one lacks, and can choose the wrong order."], "caution": "Some of these results are doubtful; see the notes after them.", "values": {"plasma_frequency_eV": 0.93, "rms_fermi_velocity_1e5_m_per_s": 1.84, "resistivity_times_mean_free_path_1e-16_ohm_m2": 110, "lowest_plasma_frequency_eV": 0.18, "highest_plasma_frequency_eV": 1.31, "resistivity_times_mean_free_path_along_best_axis_1e-16_ohm_m2": 61.8, "resistivity_times_mean_free_path_along_worst_axis_1e-16_ohm_m2": null}, "structure": {"cell": {"a": 7.409, "b": 4.227, "c": 8.755, "beta": 105.91}, "sites": [["Cs", "1a", 0, 0, 0], ["Cs", "1e", 0.5, 0.5, 0], ["Pa", "1f", 0, 0.5, 0.5], ["Np", "1g", 0.5, 0, 0.5], ["Se", "2m", 0.2282, 0, 0.6927], ["Se", "2n", 0.2631, 0.5, 0.3072]], "relaxed_in": "r²SCAN+rVV10", "starting_structure": "a calculated one from the Alexandria database"}, "ground_state": {"method": "r²SCAN+rVV10", "program": "dft", "energy_above_hull_meV_per_atom": 9, "magnetic_order": "antiferromagnetic", "kind_of_order_is_decided_in_this_method": false}, "notes_on_the_results": {"notes": ["The plasma frequency is 1.31 eV along a, 0.93 along b and 0.18 normal to the ab plane, with a root mean square of 0.93. On their own k-mesh, these sums have 0.33 states per eV and atom at the Fermi level.", "The resistivity times λ is 61.8 × 10⁻¹⁶ Ω m² along a, 92.3 along b and 3300 normal to the ab plane, with a harmonic mean of 110. A product of over 999 isn't given as a value, since it is only rough, and the k-mesh's noise can make it far too low.", "A plasma frequency under 0.2 eV may be mostly the k-mesh's noise.", "The remaining notes are on the crystal's structure and ground state.", "The magnetic order is undecided, since the lowest states are too close to rank with confidence.", "Spin–orbit coupling takes the ground state's density of states at the Fermi level from 0.34 to 0.45 per eV per atom."]}, "run_times": {"this_property": ["r²SCAN+rVV10 single point with band energies, 8 runs (16 atoms, 168 k-points, spin-polarised): from 3.0 min (bands at 121 k-points) to 21 min (bands at 320 k-points) on 16 vCPUs (Intel Xeon), summing to 97 min.", "BoltzTraP2, band interpolation and Boltzmann transport, 3 runs (16 atoms): from 3 s (12 bands, 44 irreducible k-points) to 5 s (14 bands, 316 irreducible k-points) on 4 vCPUs, summing to 12 s.", "Together these used 26 vCPU-hours."]}}